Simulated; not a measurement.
{"material": "Al₀.₅₆₂₅Ga₀.₄₃₇₅N/In₀.₁₈₇₅Al₀.₈₁₂₅N on In₀.₁₂₅Al₀.₈₇₅N(10−10)", "family": "junctions of wurtzite nitrides and oxides", "design": {"substrate": "In0.125Al0.875N", "face": "10-10", "first": "Al0.5625Ga0.4375N", "second": "In0.1875Al0.8125N"}, "junction": "Al₀.₅₆₂₅Ga₀.₄₃₇₅N/In₀.₁₈₇₅Al₀.₈₁₂₅N on In₀.₁₂₅Al₀.₈₇₅N(10−10)", "substrate": "In0.125Al0.875N", "face": "10-10", "method": "VASP 6.6.1, with our DFT code for larger cells. Each layer is strained to the substrate's lattice and relaxed in r²SCAN+rVV10. Its band edges are HSE06's, plus the shift that spin–orbit coupling gives the valence edge in r²SCAN. A superlattice of the two, relaxed in r²SCAN, lines them up. An alloy's conduction edge is the centre of its lowest unfolded valley. For the second layer, our DFT code then relaxed the small cell and several random ones of 256 atoms in r²SCAN+rVV10, under the same strain, and calculated their levels in HSE06. The random cells' mean edges take the place of the small cell's. They are lined up with that cell by the mean potential at their atoms. The two programs' energies are matched at the small cell's highest filled and lowest empty levels, and our DFT code's unfolded weights are scaled to match VASP's in the small cell. The superlattice, the spin–orbit shift and the structures that are shown are the small cell's.", "check_against_measurements": {"summary": "Against ten measured wurtzite junctions, all with GaN or ZnO as one side, changes in the barrier for holes were worse than predicting none. That comes from ScAlN on GaN, which missed a second-hand value (Jin et al., 2020, as quoted by Lonergan et al., 2026) by 0.79 eV. Our DFT code gives the same barrier within 0.01, and the cause is unchecked. Scandium was left out of these rules after that was seen. The other nine missed by 0.07 on average, where their measured barriers average only 0.11 and none is over 0.25, so they miss the bar too. Of four barriers for electrons, two came out at about half the measured value, and one at over twice it. Larger barriers are unchecked, and the gaps weren't scored.", "properties": {"barrier for electrons": {"bar": "missed, with only four measured junctions against the six needed, which were 0.18 eV off on barriers that average 0.33", "least_change_taken_as_resolved": "0.35 eV"}, "barrier for holes": {"bar": "missed, with an error in a change of 0.25 eV, or 0.09 without one junction with scandium, where predicting no change has 0.17 and the bar is half of that", "least_change_taken_as_resolved": "0.35 eV"}}, "failed": {"barrier for holes, counting one junction with scandium, which was then left out of the family": "an error in a change of 0.25 eV, against a bar of 0.09 and 0.17 for predicting no change"}}, "limits": "The atoms are at rest and the interfaces abrupt. Each layer is taken as coherent and uniform, whether or not it could be grown so. This method's gaps are mostly too small, by up to about 0.3 eV in cubic III–V compounds, 0.5 in cubic II–VI ones and 0.9 in ZnO, so it can close a narrow gap that is really open. In the second layer, the small cell lines indium up in a chain, which tends to lift and split its top valence levels. That is why the edges are from larger cells. The splitting and the structures that are shown, the superlattice's too, have the chain, and aren't the random alloy's. The random cells' standard errors are only from the scatter between them, and their edges aren't known to have converged with their size. In the second layer, the highest level of some random cells is a tail state with little of Γ's weight, and their band itself lies lower. The alloy of the first layer has only its small cell. An alloy's small cell can split its top valence bands without any strain, which lifts its valence edge. The small cell also mixes the valleys, so the conduction edge can lie 0.3 eV or more above the cell's lowest level, and is then uncertain by about 0.1. The check against measurements was made without the larger cells, so it doesn't test that step.", "definition": "A barrier is the step in energy that a carrier meets in passing from the first layer into the second, as the mean of the superlattice's two interfaces. For electrons it is the second layer's conduction edge less the first's, and for holes the first layer's valence edge less the second's.", "barriers_eV": {"HSE06": {"electrons": -0.445, "holes": -0.033}, "HSE06 with spin–orbit coupling": {"electrons": -0.445, "holes": -0.029}}, "alignment_as_calculated": "of type I, with both carriers in the second layer, though its smaller barrier is near enough to zero for the method's error to change the type", "first_layer": {"material": "Al0.5625Ga0.4375N", "cell": "one special quasirandom structure of 32 atoms", "unstrained_a_by_Vegards_law_A": 3.137, "mean_strain_in_plane_percent": 0.33, "strain_along_growth_axis_percent": -0.26, "mean_tensile_stress_in_plane_GPa": 1.0, "mean_bond_lengths_A": {"Al–N": 1.894, "Ga–N": 1.945}, "band_gap_eV": {"HSE06": 4.44, "HSE06 with spin–orbit coupling": 4.44}, "HSE06_valleys_above_conduction_edge_eV": {"Γ": [0.0], "U": [1.43, 1.4, 1.43], "K": [1.87], "M": [2.24, 2.13, 2.25]}, "r2SCAN_splitting_of_top_two_valence_bands_by_strain_and_the_cells_low_symmetry_eV": 0.025, "structure_before_relaxing": {"cell_A": [[10.126, 0.0, 0.0], [0.0, 6.314, 0.0], [0.0, -3.157, 5.423]], "symbols": ["Al", "N", "Al", "N", "Ga", "N", "Al", "N", "Al", "N", "Ga", "N", "Ga", "N", "Al", "N", "Ga", "N", "Al", "N", "Al", "N", "Ga", "N", "Al", "N", "Ga", "N", "Al", "N", "Ga", "N"], "positions_A": [[1.266, 0.0, 1.808], [3.164, 0.0, 1.808], [3.797, 1.578, 0.904], [0.633, 1.578, 0.904], [1.266, -1.578, 4.519], [3.164, -1.578, 4.519], [3.797, 0.0, 3.615], [0.633, 0.0, 3.615], [1.266, 3.157, 1.808], [3.164, 3.157, 1.808], [3.797, 4.736, 0.904], [0.633, 4.736, 0.904], [1.266, 1.578, 4.519], [3.164, 1.578, 4.519], [3.797, 3.157, 3.615], [0.633, 3.157, 3.615], [6.329, 0.0, 1.808], [8.227, 0.0, 1.808], [8.86, 1.578, 0.904], [5.696, 1.578, 0.904], [6.329, -1.578, 4.519], [8.227, -1.578, 4.519], [8.86, 0.0, 3.615], [5.696, 0.0, 3.615], [6.329, 3.157, 1.808], [8.227, 3.157, 1.808], [8.86, 4.736, 0.904], [5.696, 4.736, 0.904], [6.329, 1.578, 4.519], [8.227, 1.578, 4.519], [8.86, 3.157, 3.615], [5.696, 3.157, 3.615]]}, "structure_after_relaxing": {"cell_A": [[10.126, 0.0, 0.0], [0.0, 6.314, 0.0], [0.0, -3.157, 5.419]], "symbols": ["Al", "N", "Al", "N", "Ga", "N", "Al", "N", "Al", "N", "Ga", "N", "Ga", "N", "Al", "N", "Ga", "N", "Al", "N", "Al", "N", "Ga", "N", "Al", "N", "Ga", "N", "Al", "N", "Ga", "N"], "positions_A": [[1.262, 0.009, 1.801], [3.164, 0.038, 1.821], [3.786, 1.581, 0.908], [0.629, 1.582, 0.943], [1.28, -1.58, 4.52], [3.241, -1.581, 4.511], [3.795, -0.002, 3.609], [0.664, -0.002, 3.582], [1.264, 3.149, 1.803], [3.16, 3.118, 1.825], [3.788, 4.733, 0.913], [0.691, 4.733, 0.946], [1.28, 1.581, 4.511], [3.23, 1.581, 4.47], [3.805, 3.159, 3.606], [0.654, 3.16, 3.58], [6.312, 0.009, 1.804], [8.256, 0.036, 1.78], [8.849, 1.585, 0.901], [5.675, 1.615, 0.891], [6.288, -1.578, 4.519], [8.191, -1.579, 4.555], [8.841, -0.003, 3.62], [5.689, -0.002, 3.652], [6.305, 3.149, 1.806], [8.198, 3.118, 1.78], [8.851, 4.728, 0.905], [5.736, 4.701, 0.895], [6.289, 1.579, 4.509], [8.179, 1.578, 4.513], [8.83, 3.159, 3.613], [5.708, 3.159, 3.612]]}}, "second_layer": {"material": "In0.1875Al0.8125N", "cell": "one special quasirandom structure of 32 atoms, and 12 random cells of 256 for its edges", "unstrained_a_by_Vegards_law_A": 3.184, "mean_strain_in_plane_percent": -0.88, "strain_along_growth_axis_percent": 0.64, "mean_tensile_stress_in_plane_GPa": -3.8, "mean_bond_lengths_A": {"Al–N": 1.899, "In–N": 2.093}, "band_gap_eV": {"HSE06": 3.963, "HSE06 with spin–orbit coupling": 3.966}, "standard_errors_of_the_random_cells_mean_eV": {"valence_edge": 0.014, "conduction_edge": 0.006, "gap": 0.016}, "small_cells_HSE06_valleys_above_its_own_conduction_edge_eV": {"Γ": [0.0], "U": [1.62, 1.72, 1.62], "K": [2.1], "M": [2.35, 2.55, 2.35]}, "small_cells_r2SCAN_splitting_of_top_two_valence_bands_by_strain_and_its_low_symmetry_eV": 0.377, "small_cells_own_highest_level_above_the_valence_edge_eV": 0.243, "structure_before_relaxing": {"cell_A": [[10.126, 0.0, 0.0], [0.0, 6.314, 0.0], [0.0, -3.157, 5.544]], "symbols": ["In", "N", "Al", "N", "Al", "N", "Al", "N", "In", "N", "Al", "N", "Al", "N", "In", "N", "Al", "N", "Al", "N", "Al", "N", "Al", "N", "Al", "N", "Al", "N", "Al", "N", "Al", "N"], "positions_A": [[1.266, 0.0, 1.848], [3.164, 0.0, 1.848], [3.797, 1.578, 0.924], [0.633, 1.578, 0.924], [1.266, -1.578, 4.62], [3.164, -1.578, 4.62], [3.797, 0.0, 3.696], [0.633, 0.0, 3.696], [1.266, 3.157, 1.848], [3.164, 3.157, 1.848], [3.797, 4.736, 0.924], [0.633, 4.736, 0.924], [1.266, 1.578, 4.62], [3.164, 1.578, 4.62], [3.797, 3.157, 3.696], [0.633, 3.157, 3.696], [6.329, 0.0, 1.848], [8.227, 0.0, 1.848], [8.86, 1.578, 0.924], [5.696, 1.578, 0.924], [6.329, -1.578, 4.62], [8.227, -1.578, 4.62], [8.86, 0.0, 3.696], [5.696, 0.0, 3.696], [6.329, 3.157, 1.848], [8.227, 3.157, 1.848], [8.86, 4.736, 0.924], [5.696, 4.736, 0.924], [6.329, 1.578, 4.62], [8.227, 1.578, 4.62], [8.86, 3.157, 3.696], [5.696, 3.157, 3.696]]}, "structure_after_relaxing": {"cell_A": [[10.126, 0.0, 0.0], [0.0, 6.314, 0.0], [0.0, -3.157, 5.55]], "symbols": ["In", "N", "Al", "N", "Al", "N", "Al", "N", "In", "N", "Al", "N", "Al", "N", "In", "N", "Al", "N", "Al", "N", "Al", "N", "Al", "N", "Al", "N", "Al", "N", "Al", "N", "Al", "N"], "positions_A": [[1.28, -0.0, 1.855], [3.424, -0.0, 1.859], [3.882, 1.588, 0.895], [0.465, 1.559, 0.772], [1.181, -1.56, 4.646], [3.098, -1.45, 4.722], [3.813, 0.0, 3.743], [0.557, 0.0, 3.821], [1.218, 3.157, 1.834], [3.341, 3.157, 1.706], [3.882, 4.726, 0.895], [0.465, 4.755, 0.772], [1.181, 1.56, 4.646], [3.098, 1.45, 4.722], [3.813, 3.157, 3.733], [0.588, 3.157, 3.837], [6.298, 0.0, 1.86], [8.201, -0.0, 1.875], [8.75, 1.57, 0.907], [5.779, 1.58, 0.894], [6.367, -1.565, 4.62], [8.227, -1.567, 4.62], [8.799, 0.0, 3.711], [5.721, 0.0, 3.715], [6.362, 3.157, 1.834], [8.252, 3.157, 1.858], [8.75, 4.744, 0.907], [5.779, 4.734, 0.894], [6.367, 1.565, 4.62], [8.227, 1.567, 4.62], [8.791, 3.157, 3.719], [5.93, 3.157, 3.69]]}}, "superlattice_before_relaxing": {"cell_A": [[10.126, 0.0, 0.0], [0.0, 6.314, 0.0], [0.0, 0.0, 21.938]], "symbols": ["Al", "N", "Al", "N", "Ga", "N", "Al", "N", "Al", "N", "Ga", "N", "Ga", "N", "Al", "N", "Ga", "N", "Al", "N", "Al", "N", "Ga", "N", "Al", "N", "Ga", "N", "Al", "N", "Ga", "N", "Al", "N", "Al", "N", "Ga", "N", "Al", "N", "Al", "N", "Ga", "N", "Ga", "N", "Al", "N", "Ga", "N", "Al", "N", "Al", "N", "Ga", "N", "Al", "N", "Ga", "N", "Al", "N", "Ga", "N", "In", "N", "Al", "N", "Al", "N", "Al", "N", "In", "N", "Al", "N", "Al", "N", "In", "N", "Al", "N", "Al", "N", "Al", "N", "Al", "N", "Al", "N", "Al", "N", "Al", "N", "Al", "N", "In", "N", "Al", "N", "Al", "N", "Al", "N", "In", "N", "Al", "N", "Al", "N", "In", "N", "Al", "N", "Al", "N", "Al", "N", "Al", "N", "Al", "N", "Al", "N", "Al", "N", "Al", "N"], "positions_A": [[1.262, 0.009, 1.801], [3.164, 0.038, 1.821], [3.786, 1.581, 0.908], [0.629, 1.582, 0.943], [1.28, 4.734, 4.52], [3.241, 4.733, 4.511], [3.795, 6.312, 3.609], [0.664, 6.312, 3.582], [1.264, 3.149, 1.803], [3.16, 3.118, 1.825], [3.788, 4.733, 0.913], [0.691, 4.733, 0.946], [1.28, 1.581, 4.511], [3.23, 1.581, 4.47], [3.805, 3.159, 3.606], [0.654, 3.16, 3.58], [6.312, 0.009, 1.804], [8.256, 0.036, 1.78], [8.849, 1.585, 0.901], [5.675, 1.615, 0.891], [6.288, 4.736, 4.519], [8.191, 4.735, 4.555], [8.841, 6.311, 3.62], [5.689, 6.312, 3.652], [6.305, 3.149, 1.806], [8.198, 3.118, 1.78], [8.851, 4.728, 0.905], [5.736, 4.701, 0.895], [6.289, 1.579, 4.509], [8.179, 1.578, 4.513], [8.83, 3.159, 3.613], [5.708, 3.159, 3.612], [1.262, 3.166, 7.22], [3.164, 3.195, 7.24], [3.786, 4.738, 6.327], [0.629, 4.739, 6.362], [1.28, 1.577, 9.939], [3.241, 1.576, 9.93], [3.795, 3.155, 9.028], [0.664, 3.155, 9.002], [1.264, 6.306, 7.222], [3.16, 6.275, 7.244], [3.788, 1.576, 6.333], [0.691, 1.576, 6.365], [1.28, 4.738, 9.93], [3.23, 4.738, 9.889], [3.805, 0.002, 9.025], [0.654, 0.003, 8.999], [6.312, 3.166, 7.223], [8.256, 3.193, 7.199], [8.849, 4.742, 6.321], [5.675, 4.772, 6.31], [6.288, 1.579, 9.938], [8.191, 1.578, 9.974], [8.841, 3.154, 9.039], [5.689, 3.155, 9.071], [6.305, 6.306, 7.225], [8.198, 6.275, 7.199], [8.851, 1.571, 6.324], [5.736, 1.544, 6.314], [6.289, 4.736, 9.928], [8.179, 4.735, 9.932], [8.83, 0.002, 9.032], [5.708, 0.002, 9.031], [1.28, 6.314, 12.693], [3.424, -0.0, 12.697], [3.882, 1.588, 11.733], [0.465, 1.559, 11.61], [1.181, 4.754, 15.484], [3.098, 4.864, 15.56], [3.813, -0.0, 14.581], [0.557, -0.0, 14.659], [1.218, 3.157, 12.672], [3.341, 3.157, 12.544], [3.882, 4.726, 11.733], [0.465, 4.755, 11.61], [1.181, 1.56, 15.484], [3.098, 1.45, 15.56], [3.813, 3.157, 14.571], [0.588, 3.157, 14.675], [6.298, -0.0, 12.698], [8.201, -0.0, 12.713], [8.75, 1.57, 11.745], [5.779, 1.58, 11.732], [6.367, 4.749, 15.458], [8.227, 4.747, 15.458], [8.799, -0.0, 14.549], [5.721, -0.0, 14.553], [6.362, 3.157, 12.672], [8.252, 3.157, 12.696], [8.75, 4.744, 11.745], [5.779, 4.734, 11.732], [6.367, 1.565, 15.458], [8.227, 1.567, 15.458], [8.791, 3.157, 14.557], [5.93, 3.157, 14.528], [1.28, 3.157, 18.243], [3.424, 3.157, 18.247], [3.882, 4.745, 17.283], [0.465, 4.716, 17.16], [1.181, 1.597, 21.034], [3.098, 1.707, 21.11], [3.813, 3.157, 20.131], [0.557, 3.157, 20.21], [1.218, 6.314, 18.223], [3.341, -0.0, 18.094], [3.882, 1.569, 17.283], [0.465, 1.598, 17.16], [1.181, 4.717, 21.034], [3.098, 4.607, 21.11], [3.813, 0.0, 20.121], [0.588, -0.0, 20.226], [6.298, 3.157, 18.248], [8.201, 3.157, 18.263], [8.75, 4.727, 17.296], [5.779, 4.737, 17.282], [6.367, 1.592, 21.008], [8.227, 1.59, 21.008], [8.799, 3.157, 20.099], [5.721, 3.157, 20.103], [6.362, -0.0, 18.222], [8.252, -0.0, 18.246], [8.75, 1.587, 17.296], [5.779, 1.577, 17.282], [6.367, 4.722, 21.008], [8.227, 4.724, 21.008], [8.791, -0.0, 20.108], [5.93, -0.0, 20.079]]}, "superlattice_after_relaxing": {"cell_A": [[10.126, 0.0, 0.0], [0.0, 6.314, 0.0], [0.0, 0.0, 21.938]], "symbols": ["Al", "N", "Al", "N", "Ga", "N", "Al", "N", "Al", "N", "Ga", "N", "Ga", "N", "Al", "N", "Ga", "N", "Al", "N", "Al", "N", "Ga", "N", "Al", "N", "Ga", "N", "Al", "N", "Ga", "N", "Al", "N", "Al", "N", "Ga", "N", "Al", "N", "Al", "N", "Ga", "N", "Ga", "N", "Al", "N", "Ga", "N", "Al", "N", "Al", "N", "Ga", "N", "Al", "N", "Ga", "N", "Al", "N", "Ga", "N", "In", "N", "Al", "N", "Al", "N", "Al", "N", "In", "N", "Al", "N", "Al", "N", "In", "N", "Al", "N", "Al", "N", "Al", "N", "Al", "N", "Al", "N", "Al", "N", "Al", "N", "Al", "N", "In", "N", "Al", "N", "Al", "N", "Al", "N", "In", "N", "Al", "N", "Al", "N", "In", "N", "Al", "N", "Al", "N", "Al", "N", "Al", "N", "Al", "N", "Al", "N", "Al", "N", "Al", "N"], "positions_A": [[1.251, 0.009, 1.8], [3.162, 0.037, 1.804], [3.756, 1.611, 0.915], [0.623, 1.587, 0.958], [1.271, 4.734, 4.502], [3.237, 4.737, 4.511], [3.791, 6.312, 3.6], [0.655, 6.312, 3.572], [1.253, 3.15, 1.819], [3.151, 3.12, 1.866], [3.76, 4.705, 0.913], [0.687, 4.73, 0.958], [1.272, 1.58, 4.495], [3.227, 1.577, 4.472], [3.804, 3.159, 3.623], [0.637, 3.16, 3.579], [6.293, 0.008, 1.764], [8.241, 0.035, 1.743], [8.849, 1.59, 0.873], [5.658, 1.619, 0.831], [6.284, 4.737, 4.508], [8.182, 4.737, 4.543], [8.829, 6.311, 3.597], [5.685, 6.312, 3.625], [6.288, 3.15, 1.776], [8.18, 3.121, 1.751], [8.85, 4.725, 0.869], [5.723, 4.698, 0.831], [6.284, 1.578, 4.499], [8.172, 1.576, 4.502], [8.813, 3.159, 3.596], [5.706, 3.159, 3.593], [1.258, 3.168, 7.183], [3.165, 3.199, 7.247], [3.785, 4.738, 6.326], [0.621, 4.737, 6.332], [1.274, 1.569, 9.86], [3.253, 1.558, 9.935], [3.787, 3.162, 9.048], [0.667, 3.158, 8.946], [1.259, 6.303, 7.178], [3.157, 6.271, 7.239], [3.786, 1.575, 6.337], [0.686, 1.578, 6.338], [1.274, 4.745, 9.866], [3.25, 4.755, 9.949], [3.802, -0.006, 9.018], [0.65, -0.002, 8.929], [6.308, 3.166, 7.235], [8.252, 3.196, 7.211], [8.841, 4.741, 6.315], [5.673, 4.77, 6.305], [6.29, 1.572, 9.947], [8.164, 1.576, 9.973], [8.841, 3.162, 9.066], [5.679, 3.157, 9.095], [6.304, 6.303, 7.228], [8.193, 6.272, 7.204], [8.842, 1.571, 6.325], [5.736, 1.544, 6.311], [6.29, 4.741, 9.953], [8.162, 4.736, 9.986], [8.827, -0.006, 9.049], [5.701, -0.002, 9.038], [1.276, 6.314, 12.695], [3.418, 0.0, 12.715], [3.901, 1.559, 11.724], [0.466, 1.551, 11.578], [1.198, 4.753, 15.504], [3.112, 4.856, 15.558], [3.821, -0.001, 14.59], [0.569, -0.001, 14.676], [1.205, 3.155, 12.657], [3.328, 3.154, 12.484], [3.901, 4.753, 11.731], [0.465, 4.761, 11.582], [1.198, 1.56, 15.503], [3.111, 1.457, 15.554], [3.808, 3.157, 14.531], [0.604, 3.157, 14.683], [6.314, -0.0, 12.738], [8.219, 0.0, 12.749], [8.748, 1.563, 11.771], [5.788, 1.575, 11.791], [6.372, 4.747, 15.471], [8.238, 4.744, 15.475], [8.813, -0.0, 14.574], [5.729, -0.001, 14.578], [6.376, 3.156, 12.7], [8.272, 3.155, 12.724], [8.748, 4.749, 11.778], [5.787, 4.737, 11.795], [6.372, 1.566, 15.47], [8.237, 1.569, 15.473], [8.806, 3.156, 14.577], [5.929, 3.157, 14.547], [1.282, 3.157, 18.294], [3.424, 3.153, 18.236], [3.885, 4.744, 17.285], [0.486, 4.719, 17.192], [1.192, 1.607, 21.111], [3.089, 1.73, 21.094], [3.829, 3.151, 20.105], [0.542, 3.156, 20.276], [1.223, 6.315, 18.282], [3.344, 0.001, 18.102], [3.885, 1.568, 17.28], [0.486, 1.595, 17.19], [1.194, 4.712, 21.097], [3.078, 4.591, 21.033], [3.827, 0.013, 20.137], [0.579, 0.005, 20.309], [6.309, 3.155, 18.236], [8.214, 3.154, 18.255], [8.767, 4.728, 17.304], [5.785, 4.738, 17.29], [6.363, 1.601, 20.999], [8.245, 1.593, 21.01], [8.799, 3.15, 20.082], [5.735, 3.155, 20.076], [6.369, 0.002, 18.219], [8.264, 0.004, 18.245], [8.768, 1.586, 17.299], [5.784, 1.576, 17.286], [6.365, 4.717, 20.982], [8.236, 4.724, 20.952], [8.791, 0.009, 20.102], [5.943, 0.006, 20.072]]}, "run_times": ["r²SCAN+rVV10 relaxation of the 32-atom cell in our DFT code (32 atoms): 28 s on 16 vCPUs (Intel Xeon).", "HSE06 levels of the 32-atom cell in our DFT code (32 atoms): 28 s on 16 vCPUs (Intel Xeon).", "r²SCAN+rVV10 relaxation of a random cell of 256 atoms in our DFT code, 12 runs (256 atoms): 105 to 479 s each on 32 vCPUs (AMD EPYC, Intel Xeon).", "HSE06 levels of a random cell of 256 atoms in our DFT code, 6 runs (256 atoms): 94 to 251 s each on 32 vCPUs (AMD EPYC, Intel Xeon).", "HSE06 levels of a random cell of 256 atoms in our DFT code, 6 runs (256 atoms): 15 s each on one H100."]}